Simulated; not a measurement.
{"formula": "CeOsP2", "space_group": "R-3m", "property": "relaxed structure and formation energy", "method": {"name": "r²SCAN", "program": "dft", "known_error": "On compounds other than oxides and halides in our tests, it missed measured formation enthalpies by 0.06 eV per atom and volumes by 1.6% on average. Its competing phases and elements may have used any of our builds. Put on one zero, their energies agreed within 0.13 meV per atom in nine of ten, but about one magnetic run in fifty ended in another state."}, "notes": ["A learned potential took the relaxation's first steps, and DFT finished it. No distortion of lower symmetry was looked for, except any that an order of spins or orbitals brings, so the crystal may be unstable against one.", "The values with spin–orbit coupling rest on a further run, with no atom moved. All the others leave it out.", "The hull is built from a list of measured and predicted phases of these elements, in the same method. Most of those were relaxed by a learned potential and then loosely by DFT, which in a few left the potential's cell as it was.", "In our tests the cohesive energies of 22 transition metals missed by 0.4 eV per atom on average, and a compound carries its elements' errors in proportion.", "The formation energy is relative to fcc Ce, hcp Os and black P (measured enthalpies usually start from red P or else from white P, which lies higher).", "Our list of phases has no other structure of this formula, so none was compared.", "r²SCAN leaves the 4f electron of trivalent Ce at the Fermi level, which can make an insulator a metal. A partly filled 4f shell has several states in r²SCAN, and a calculation can end in one that is up to 0.1 eV per atom above the lowest."], "caution": "Some of these results are doubtful; see the notes after them.", "values": {"formation_energy_eV_per_atom": -1.037, "energy_above_hull_meV_per_atom": 74, "cohesive_energy_eV_per_atom": 5.75, "band_gap_eV": 0.26, "gap_is_direct": false, "least_direct_gap_eV": 0.44, "density_g_per_cm3": 9.29, "volume_Å3_per_atom": 17.52, "magnetic_order": "none", "formation_energy_with_spin_orbit_eV_per_atom": -1.032, "band_gap_with_spin_orbit_eV": 0.21, "least_direct_gap_with_spin_orbit_eV": 0.34, "dimensions_of_bonding": 3, "is_polar": false, "nearest_neighbours_Å": {"Os–P": 2.45, "Ce–P": 2.82}, "neighbours": {"Ce": "6 P at 2.82 Å, 6 Os at 3.49 Å and 6 Ce at 3.89 Å [CeP₆ octahedron; 2 more P at 3.64 Å]", "Os": "6 P at 2.45 Å and 6 Ce at 3.49 Å", "P": "3 Os at 2.45 Å and 3 Ce at 2.82 Å"}, "shortest_distances_of_other_pairs_Å": {"Os–Os": 3.89}, "lowest_mixture_of_other_formulas": [{"formula": "CeP", "space_group": "Fm-3m", "share_of_atoms": 0.5, "formation_energy_eV_per_atom": -1.767, "structure_is_from": "the Materials Project"}, {"formula": "OsP2", "space_group": "Pnnm", "share_of_atoms": 0.375, "formation_energy_eV_per_atom": -0.607, "structure_is_from": "the Materials Project"}, {"formula": "Os", "share_of_atoms": 0.125}], "energy_above_that_mixture_meV_per_atom": 74}, "structure": {"cell": {"a": 3.893, "c": 16.022}, "sites": [["Ce", "3a", 0, 0, 0], ["Os", "3b", 0, 0, 0.5], ["P", "6c", 0, 0, 0.2271]], "relaxed_in": "r²SCAN", "before_relaxation": {"source": "a calculated one from the Alexandria database", "space_group": "R-3m", "cell": {"a": 3.911, "c": 15.9}, "sites": [["Ce", "3a", 0, 0, 0], ["Os", "3b", 0, 0, 0.5], ["P", "6c", 0, 0, 0.2269]]}}, "notes_on_the_results": {"notes": ["With a gap as narrow as this crystal's, r²SCAN can put the wrong valley lowest, as it does in Ge.", "Through its 6 P, Ce shares edges with 6 Ce and 6 Os, and corners with 6 Os. Through its 6 P, Os shares edges with 6 Ce and 6 Os, and corners with 6 Ce.", "The relaxed crystal is itself among the listed phases, one from Alexandria.", "No moments survive from a start with parallel spins.", "The band gap is indirect, from a point near k = (0, 0.2, 0.07) to the zone-boundary point k = (0, 0, 1.5). The least direct gap lies at a point near k = (0.2, 0, 0). Here k is in the reciprocal axes of the conventional cell.", "Spin–orbit coupling changes the gap by at most a third, and on average narrows the direct gaps by under a third of the least one, so the bands are taken not to be inverted by it.", "In r²SCAN, a gap as narrow as this crystal's is often half the real one, or less."]}, "run_times": {"relaxation_and_ground_state": ["The learned potential PET-MAD, first guess at the structure, which DFT may not use (4 atoms): 11 s on 4 vCPUs (AMD EPYC).", "r²SCAN single point, 5 runs (4 atoms): from 4 s (196 k-points) to 7 s (196 k-points, spin-polarised) on 4 vCPUs, summing to 28 s.", "r²SCAN relaxation (4 atoms, 675 k-points, 8 steps): 13 s on 4 vCPUs (Intel Xeon).", "r²SCAN single point (4 atoms, 196 k-points, spin-polarised, light settings): 4 s on 4 vCPUs (AMD EPYC).", "r²SCAN single point with band energies, 2 runs (4 atoms, 320 k-points): 4 s (bands at 29 k-points) and 11 s (bands at 170 k-points) on 4 vCPUs.", "r²SCAN+SOC single point with band energies, 2 runs (4 atoms, 196 k-points): 6 s (bands at 12 k-points) and 14 s (with a search for the band edges over many further k-points) on 4 vCPUs.", "Together these used 6.1 vCPU-minutes."]}}